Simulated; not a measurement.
{"case": "Ni in place of Co at the interface of CoSi₂(111) on Si(111), type B", "method": "The results below are calculated by density functional theory, and not measured. Each follows the name of its functional. The learned potential PET-MAD relaxed 124 starting structures. From its lowest, r²SCAN in our DFT code (PAW, 500 eV, Gaussian smearing of 0.1 eV) relaxed 8 to 0.02 eV/Å on a shifted 3×3 k-mesh, and gave the listed sites' values on 6×6. The slab has a dipole correction. Its two ends are held, at the distance that PET-MAD's relaxation or else the clean cell gave, unless r²SCAN's stress across it was over 0.3 GPa and so reset that. HSE06, also in our DFT code, ran on the whole cell at r²SCAN's structures. Its value is its difference from r²SCAN on 4×4, added to r²SCAN's. Taking that on 3×3 instead moves the energies and shifts that are given by up to 0.02 eV. For 2 of HSE06's sites our DFT code warned that a state with a gap or unpaired electrons might lie lower, which wasn't pursued. Band edges are the bulk crystal's in the same functional, placed in the cell by the potential at its atoms. For the lower density, only each region's lowest site, and any undistorted rival of a distorted one, were relaxed again by r²SCAN in a wider cell, with spin where they had it and values on 3×3. The meshes leave a change of under about 0.03 eV between the densities unresolved. A site has spin only where a moment is given. Nothing has spin–orbit coupling.", "check_against_measurements": "This method failed its check against measurements: r²SCAN missed 14 segregation and partition energies at silicides and germanides by 0.46 eV (root mean square), against 0.28 eV for guessing zero, though nearly all of those rest on one study each and about half weren't at equilibrium. Its shifts at the lowest site missed 22 measured changes in the effective barrier, mostly at unknown densities of dopant, by 0.26 eV, against 0.29 eV for guessing no change, and had the right sign for only 11 of the 15 that were 0.1 eV or more. No measurement tested the segregation energy from the semiconductor's interior, which site is lowest, the barriers themselves, or any value in HSE06 or at the lower density.", "numerical_checks": "In 24 cases at contacts, r²SCAN single points in VASP came within 0.08 eV of our DFT code's for one segregation energy each and any shift, and a finer k-mesh moved those by up to 0.04 eV. A longer search found no lower site for that energy but for a form of Se in Si that only a dense sheet can take. A slab thinner by a fifth moved four dopants' energies at one contact by up to 0.07 eV from the semiconductor's interior and 0.13 eV from the metal's.", "limits": "This is one ordered interface at 0 K, with one dopant atom in each cell. It has no steps, dislocations, vacancies, clusters or second phases, which can dominate a real sample, and nothing tests whether so much of the dopant would dissolve.", "interface": "Calculated figures here are r²SCAN's, unless another method is named. CoSi₂ (fluorite type, space group Fm-3m, with a = 5.32 Å before straining) is laid with its (111) face on Si(111), and its [−1 0 1] direction along the semiconductor's [1 0 −1]. The semiconductor has r²SCAN's own lattice, and the contact is strained to fit it, by +2.4% both along that direction and across it. That leaves it under a mean tension of 5.6 GPa, which a relaxed film lacks. That stress lowers a dopant's energy inside the contact by about 0.18 eV for each 5 Å³ that it adds, and does the opposite for one that shrinks the crystal. The Si ends in a plane of 4 Si. The next plane has 4 Si, and the one over it 4 Co. The bonds from the semiconductor to the contact, up to 1.2 times the sum of the covalent radii, are 4 Si–Co of 2.35 Å. In type B the silicide is turned by 180° about the normal. Each Co atom at the interface has eight Si neighbours. The slab has 29 Å of the semiconductor under 16 Å of the contact. The contact's far face is held on the strained crystal's sites, and is bare. Hydrogen closes every bond of the semiconductor's far face. The learned potential PET-MAD searched over where each crystal ends and how the two lie, with single atoms of Co and Si added or removed, and r²SCAN relaxed 5 of its lowest structures. The lowest of those was taken. Short anneals with that potential then found no lower arrangement of the same atoms. The search may have missed a lower structure, and kept only abrupt ones, so any mixing or further reaction of the two crystals is left out. The structure wasn't compared with a measured one.", "definitions": "The segregation energy is that of the cell with Ni on the lowest site found at the interface, less that with it on the lowest found in one side's interior, both in place of Co. It is negative where the dopant prefers the interface, which reaches from about 3.1 Å under the boundary to 2.9 Å over it. The boundary is the height at which Si, below, meets CoSi₂. The energies in sites count from that lowest site at the interface. Every cell is neutral and has one dopant, so in an interior too the dopants form a sheet. Its carriers can pass to the other side, 1 to 2 nm away, so that reference isn't a bulk crystal's at a set Fermi level. The shift is the doped cell's barrier for electrons less the clean cell's, from the electrostatic potential at the deep atoms of each side, so that it includes any band bending in the first 1 to 2 nm. The barrier for holes changes by as much the other way. A barrier lies between the Fermi level and a band edge of bulk Si, and is negative where the Fermi level is in that band. Ni was also tried in place of Si or as an interstitial, with DFT only where the potential put that near the lowest. Sites that replace different atoms are compared at the chemical potentials that the crystals Si and CoSi₂ set.", "warnings": ["In r²SCAN the fit leaves CoSi₂ under a mean tension of 5.6 GPa, which can move a misfitting dopant's energy there by tenths of an eV from a relaxed film's."], "dopant_density_in_1e14_per_cm2": 1.95, "segregation_energy_eV": {"from the interior of CoSi₂": {"r2SCAN": 0.53, "HSE06": 0.62}}, "electron_barrier_shift_eV": {"r2SCAN": -0.1, "HSE06": -0.14}, "lowest_site_at_the_interface": {"relaxed_in": "r2SCAN", "place": "the second atomic layer of CoSi₂", "sort": "in place of Co", "height_over_the_boundary_A": 1.3, "neighbours": "8 Si at 2.29 to 2.47 Å", "replaces_atom": 79}, "barriers_eV": {"r2SCAN": {"clean": {"for electrons": 0.53, "for holes": 0.25}, "doped": {"for electrons": 0.43, "for holes": 0.35}}, "HSE06": {"clean": {"for electrons": 0.71, "for holes": 0.45}, "doped": {"for electrons": 0.57, "for holes": 0.59}}}, "at_a_lower_density_in_r2SCAN": {"dopant_density_in_1e14_per_cm2": 0.65, "segregation_energy_eV": {"from the interior of CoSi₂": 0.53}, "electron_barrier_shift_eV": -0.03, "neighbours_at_the_interface": "8 Si at 2.28 to 2.49 Å"}, "over_all_sorts_of_site_in_r2SCAN": {"lowest_sort": {"at the interface": "in place of Co", "inside Si": "as an interstitial", "inside CoSi₂": "in place of Co"}, "segregation_energy_eV": {"from the interior of Si": -1.62, "from the interior of CoSi₂": 0.53}, "electron_barrier_shift_eV": -0.1}, "sites": [{"relaxed_in": "r2SCAN", "place": "the interior of Si", "sort": "as an interstitial", "height_over_the_boundary_A": -15.8, "neighbours": "6 Si at 2.29 to 2.37 Å", "counts_as_the_interface": false, "energy_eV": {"r2SCAN": 1.62}}, {"relaxed_in": "r2SCAN", "place": "the interior of Si", "sort": "as an interstitial", "height_over_the_boundary_A": -14.3, "neighbours": "6 Si at 2.29 to 2.34 Å", "counts_as_the_interface": false, "energy_eV": {"r2SCAN": 1.62}, "raises_the_upper_ends_levels_against_the_lowers_by_eV": {"r2SCAN": 0.13}}, {"relaxed_in": "r2SCAN", "place": "the second atomic layer of CoSi₂", "sort": "in place of Co", "height_over_the_boundary_A": 1.3, "neighbours": "8 Si at 2.29 to 2.47 Å", "replaces_atom": 79, "counts_as_the_interface": true, "energy_eV": {"r2SCAN": 0.0, "HSE06": 0.0}, "electron_barrier_shift_eV": {"r2SCAN": -0.1, "HSE06": -0.14}}, {"relaxed_in": "r2SCAN", "place": "the interior of CoSi₂", "sort": "in place of Co", "height_over_the_boundary_A": 7.4, "neighbours": "8 Si at 2.32 to 2.37 Å", "replaces_atom": 113, "counts_as_the_interface": false, "energy_eV": {"r2SCAN": -0.53, "HSE06": -0.62}}], "change_in_an_electrons_potential_energy": {"about": "In r²SCAN, with the dopant on that lowest site: the median over the other atoms in slices of 4 Å, against the deep atoms of Si.", "height_over_the_boundary_A": [-30, -27, -22, -17, -14, -10, -6, -2, 2, 6, 10, 14, 17], "eV": [0.0, 0.0, 0.0, 0.0, 0.0, 0.0, -0.01, -0.03, 0.05, 0.07, 0.1, 0.1, 0.1]}, "structures": {"about": "Cartesian positions in Å, both relaxed in r²SCAN. The doped one has the lowest site at the interface, and began from PET-MAD's relaxed structure. Atoms count from 1.", "cell": [[7.6993, 0.0, 0.0], [-3.8496, 6.6678, 0.0], [0.0, 0.0, 61.9063]], "boundary_z": 38.22, "held_atoms": [1, 2, 8, 9, 15, 16, 22, 23, 29, 30, 31, 32, 120, 122, 123, 131, 133, 134, 142, 144, 145, 153, 155, 156], "clean": ["Si -1.916 3.330 7.995", "Si 0.008 4.442 8.755", "Si 0.011 4.439 11.109", "Si 1.936 5.550 11.895", "Si 1.938 5.548 14.251", "Si -3.836 6.660 15.037", "Si -3.834 6.658 17.394", "Si -3.840 6.665 7.995", "Si 1.934 1.108 8.755", "Si 1.936 1.105 11.109", "Si 3.861 2.217 11.895", "Si 3.863 2.215 14.251", "Si -1.911 3.326 15.037", "Si -1.909 3.324 17.394", "Si 1.934 3.331 7.996", "Si 3.859 4.442 8.755", "Si 3.861 4.439 11.109", "Si -1.913 5.550 11.895", "Si -1.911 5.548 14.252", "Si 0.013 6.660 15.037", "Si 0.015 6.658 17.394", "Si 0.009 6.664 7.995", "Si 5.783 1.107 8.755", "Si 5.786 1.105 11.109", "Si 0.011 2.217 11.895", "Si 0.013 2.215 14.251", "Si 1.938 3.326 15.037", "Si 1.940 3.324 17.394", "H -1.917 3.331 6.500", "H -3.843 6.665 6.500", "H 1.934 3.329 6.501", "H 0.007 6.664 6.500", "Si 1.940 1.101 18.180", "Si 1.942 1.100 20.537", "Si 3.867 2.211 21.322", "Si 3.869 2.209 23.679", "Si -1.906 3.320 24.465", "Si -1.904 3.319 26.822", "Si 0.021 4.430 27.608", "Si 0.022 4.428 29.965", "Si 1.947 5.540 30.750", "Si 0.015 4.435 18.180", "Si 0.017 4.433 20.537", "Si 1.942 5.545 21.322", "Si 1.944 5.543 23.679", "Si -3.831 6.654 24.465", "Si -3.828 6.652 26.822", "Si 1.946 1.096 27.608", "Si 1.947 1.094 29.965", "Si 3.872 2.206 30.750", "Si 5.790 1.101 18.180", "Si 5.792 1.100 20.537", "Si 0.017 2.211 21.322", "Si 0.019 2.209 23.679", "Si 1.944 3.320 24.465", "Si 1.946 3.319 26.822", "Si 3.870 4.430 27.608", "Si 3.872 4.428 29.965", "Si -1.903 5.540 30.750", "Si 3.865 4.435 18.180", "Si 3.867 4.434 20.537", "Si -1.908 5.545 21.322", "Si -1.906 5.543 23.679", "Si 0.019 6.654 24.465", "Si 0.021 6.652 26.822", "Si 5.795 1.096 27.608", "Si 5.797 1.095 29.965", "Si 0.022 2.206 30.750", "Si 1.948 5.539 33.107", "Si -3.827 6.650 33.893", "Si -3.823 6.648 36.241", "Si 1.951 1.092 37.137", "Si 0.019 2.199 39.100", "Si 0.023 2.205 33.107", "Si 1.948 3.316 33.893", "Si 1.952 3.315 36.241", "Si 3.876 4.426 37.137", "Si 1.944 5.532 39.100", "Co 5.794 1.087 39.485", "Si 5.798 1.085 41.914", "Si 1.945 3.310 40.379", "Co 0.021 6.643 42.619", "Si -0.001 6.655 44.929", "Si 0.017 2.200 43.371", "Co 0.020 4.421 39.484", "Si 0.024 4.419 41.914", "Si 3.870 6.644 40.379", "Co 5.795 3.309 42.619", "Si 5.773 3.321 44.929", "Si 1.941 5.534 43.371", "Si -1.902 5.538 33.108", "Si 0.023 6.650 33.893", "Si 0.027 6.648 36.241", "Si 5.801 1.092 37.138", "Si 3.869 2.199 39.100", "Si 3.873 2.205 33.107", "Si -1.902 3.316 33.893", "Si -1.898 3.314 36.241", "Si 0.026 4.426 37.137", "Si -1.905 5.532 39.100", "Co 1.944 1.087 39.484", "Si 1.949 1.085 41.914", "Si 5.795 3.310 40.379", "Co 3.870 6.643 42.619", "Si 3.849 6.655 44.929", "Si 3.866 2.200 43.371", "Co 3.869 4.421 39.485", "Si 3.874 4.419 41.914", "Si 0.020 6.644 40.379", "Co 1.946 3.309 42.619", "Si 1.924 3.321 44.929", "Si -1.908 5.534 43.371", "Co -1.926 5.544 45.662", "Si -1.922 5.541 47.957", "Si 5.772 1.100 46.368", "Co 3.847 4.433 48.674", "Si 3.862 4.424 50.980", "Si -0.007 6.658 49.381", "Co 1.934 3.315 51.678", "Si 1.925 3.321 53.972", "Si -1.920 5.540 52.421", "Co 0.000 2.209 54.689", "Si 3.850 4.431 55.406", "Co -0.001 2.210 45.662", "Si 0.003 2.207 47.957", "Si 3.847 4.434 46.368", "Co 5.772 1.099 48.674", "Si 5.787 1.091 50.980", "Si 1.918 3.324 49.381", "Co 0.009 6.649 51.678", "Si 0.000 6.654 53.972", "Si 0.004 2.206 52.421", "Co -1.925 5.543 54.689", "Si 5.774 1.097 55.406", "Co 1.924 5.544 45.662", "Si 1.928 5.541 47.957", "Si 1.922 1.100 46.368", "Co -0.003 4.433 48.674", "Si 0.012 4.424 50.980", "Si 3.843 6.658 49.381", "Co 5.783 3.315 51.678", "Si 5.774 3.321 53.972", "Si 1.929 5.540 52.421", "Co 3.850 2.209 54.689", "Si 0.000 4.431 55.406", "Co 3.848 2.210 45.662", "Si 3.853 2.207 47.957", "Si -0.003 4.434 46.368", "Co 1.922 1.099 48.674", "Si 1.937 1.091 50.980", "Si 5.768 3.324 49.381", "Co 3.858 6.649 51.678", "Si 3.850 6.654 53.972", "Si 3.854 2.206 52.421", "Co 1.925 5.543 54.689", "Si 1.925 1.097 55.406"], "doped": ["Si -1.916 3.330 7.966", "Si 0.008 4.442 8.726", "Si -0.005 4.449 11.082", "Si 1.918 5.561 11.870", "Si 1.907 5.566 14.228", "Si -3.870 6.679 15.016", "Si -3.880 6.684 17.375", "Si -3.840 6.665 7.967", "Si 1.934 1.108 8.726", "Si 1.920 1.115 11.082", "Si 3.842 2.227 11.870", "Si 3.832 2.232 14.228", "Si -1.945 3.345 15.016", "Si -1.956 3.350 17.375", "Si 1.934 3.331 7.967", "Si 3.859 4.442 8.726", "Si 3.845 4.449 11.082", "Si -1.932 5.561 11.871", "Si -1.943 5.566 14.229", "Si -0.020 6.679 15.016", "Si -0.031 6.684 17.375", "Si 0.009 6.664 7.966", "Si 5.783 1.107 8.726", "Si 5.769 1.115 11.082", "Si -0.007 2.227 11.870", "Si -0.018 2.232 14.228", "Si 1.905 3.345 15.016", "Si 1.894 3.350 17.375", "H -1.917 3.331 6.472", "H -3.843 6.665 6.472", "H 1.934 3.329 6.472", "H 0.007 6.664 6.471", "Si 1.892 1.129 18.162", "Si 1.881 1.134 20.521", "Si 3.803 2.247 21.309", "Si 3.792 2.253 23.668", "Si -1.985 3.365 24.455", "Si -1.997 3.372 26.814", "Si -0.075 4.485 27.602", "Si -0.086 4.492 29.961", "Si 1.837 5.603 30.747", "Si -0.033 4.462 18.162", "Si -0.044 4.468 20.521", "Si 1.879 5.581 21.309", "Si 1.867 5.587 23.668", "Si -3.910 6.699 24.455", "Si -3.922 6.706 26.814", "Si 1.850 1.151 27.601", "Si 1.839 1.158 29.960", "Si 3.762 2.269 30.746", "Si 5.742 1.129 18.162", "Si 5.730 1.134 20.521", "Si -0.046 2.247 21.308", "Si -0.058 2.253 23.667", "Si 1.864 3.365 24.455", "Si 1.852 3.372 26.814", "Si 3.775 4.484 27.600", "Si 3.763 4.491 29.959", "Si -2.014 5.604 30.746", "Si 3.817 4.462 18.162", "Si 3.806 4.468 20.521", "Si -1.971 5.581 21.309", "Si -1.983 5.587 23.668", "Si -0.060 6.699 24.455", "Si -0.072 6.706 26.814", "Si 5.700 1.151 27.601", "Si 5.689 1.157 29.960", "Si -0.088 2.270 30.747", "Si 1.828 5.607 33.106", "Si -3.953 6.723 33.896", "Si -3.976 6.737 36.252", "Si 1.795 1.181 37.139", "Si 0.151 2.163 39.061", "Si -0.096 2.275 33.106", "Si 1.828 3.385 33.891", "Si 1.805 3.398 36.243", "Si 3.720 4.517 37.138", "Si 2.045 5.443 39.060", "Ni 5.899 1.032 39.470", "Si 5.876 1.046 41.940", "Si 2.032 3.265 40.373", "Co 0.103 6.606 42.608", "Si 0.069 6.622 44.923", "Si 0.097 2.164 43.375", "Co 0.111 4.373 39.489", "Si 0.106 4.377 41.913", "Si 3.972 6.589 40.367", "Co 5.873 3.264 42.608", "Si 5.842 3.285 44.923", "Si 2.017 5.491 43.375", "Si -2.026 5.610 33.105", "Si -0.101 6.718 33.889", "Si -0.133 6.725 36.242", "Si 5.626 1.193 37.111", "Si 3.955 2.155 39.039", "Si 3.753 2.273 33.105", "Si -2.024 3.388 33.890", "Si -2.045 3.415 36.242", "Si -0.121 4.511 37.141", "Si -1.805 5.481 39.058", "Co 2.046 1.034 39.487", "Si 2.029 1.046 41.913", "Si 5.872 3.286 40.371", "Co 3.943 6.607 42.604", "Si 3.916 6.621 44.920", "Si 3.939 2.163 43.376", "Co 3.971 4.370 39.486", "Si 3.951 4.377 41.913", "Si 0.084 6.596 40.371", "Co 2.025 3.269 42.615", "Si 1.993 3.287 44.928", "Si -1.832 5.496 43.364", "Co -1.858 5.510 45.652", "Si -1.877 5.519 47.953", "Si 5.839 1.066 46.367", "Co 3.892 4.412 48.673", "Si 3.883 4.414 50.980", "Si 0.036 6.637 49.379", "Co 1.955 3.305 51.678", "Si 1.925 3.321 53.972", "Si -1.899 5.530 52.420", "Co 0.000 2.209 54.689", "Si 3.850 4.431 55.406", "Co 0.067 2.176 45.662", "Si 0.048 2.185 47.958", "Si 3.915 4.400 46.366", "Co 5.816 1.078 48.675", "Si 5.808 1.080 50.981", "Si 1.961 3.303 49.379", "Co 0.030 6.639 51.678", "Si 0.000 6.654 53.972", "Si 0.026 2.196 52.421", "Co -1.925 5.543 54.689", "Si 5.774 1.098 55.406", "Co 1.992 5.510 45.662", "Si 1.973 5.520 47.958", "Si 1.989 1.065 46.366", "Co 0.041 4.412 48.674", "Si 0.033 4.414 50.981", "Si 3.886 6.637 49.380", "Co 5.805 3.305 51.678", "Si 5.774 3.321 53.972", "Si 1.951 5.530 52.421", "Co 3.850 2.209 54.689", "Si 0.000 4.431 55.406", "Co 3.916 2.176 45.663", "Si 3.898 2.185 47.958", "Si 0.063 4.400 46.366", "Co 1.966 1.077 48.673", "Si 1.958 1.080 50.980", "Si 5.811 3.304 49.379", "Co 3.880 6.639 51.678", "Si 3.850 6.654 53.972", "Si 3.876 2.196 52.420", "Co 1.925 5.543 54.689", "Si 1.925 1.098 55.406"]}, "notes_on_the_results": {"warnings": ["In r²SCAN Ni lies lower inside CoSi₂ than on any site that was found at the interface."]}, "run_times": ["r²SCAN relaxation in our DFT code, 10 runs (156 to 157 atoms): 191 to 644 s each on 16 vCPUs (AMD EPYC).", "search of the dopant's sites with the learned potential PET-MAD (156 atoms): 484 s on 16 vCPUs (AMD EPYC).", "r²SCAN single point in our DFT code, 13 runs (2 to 157 atoms): 3 to 477 s each on 16 vCPUs (AMD EPYC).", "HSE06 single point in our DFT code, 6 runs (156 atoms): 228 to 422 s each on 32 vCPUs (AMD EPYC).", "r²SCAN relaxation in our DFT code, 3 runs (468 atoms): 694 to 809 s each on 32 vCPUs (AMD EPYC).", "r²SCAN single point in our DFT code, 3 runs (468 atoms): 395 to 668 s each on 32 vCPUs (AMD EPYC).", "r²SCAN band edges of a bulk crystal in our DFT code, 2 runs (2 atoms): 5 s each on 16 vCPUs (AMD EPYC).", "HSE06 band edges of a bulk crystal in our DFT code (2 atoms): 7 s on 16 vCPUs (AMD EPYC)."]}